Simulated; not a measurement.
{"formula": "SmMgTl", "space_group": "P-62m", "property": "phonon-limited electrical resistivity", "method": {"name": "An attempt at harmonic phonons and their coupling to the electrons by linear response in r²SCAN, without spin–orbit coupling, and then at the Boltzmann equation, whose result our own script scales to the converged plasma energy", "program": "our DFT code"}, "notes": ["Our DFT code relaxed the crystal again in r²SCAN, where its volume is the same. Linear response gave its harmonic phonons and their coupling to the electrons, on a mesh that stands for a supercell 14 Å wide. The electrons' smearing of 0.4 eV, with which the phonons were calculated, can hide a weak charge-density wave. For the sums over the Fermi surface, the phonons and their coupling were interpolated onto a much denser mesh.", "The 4f moments of Sm, which would scatter the carriers too, are left out. Spin–orbit coupling is left out, which may matter with Tl.", "The remaining notes are on the crystal's structure and ground state.", "Sm is calculated as trivalent, with its 4f electrons held in the core, so their moment and levels are left out. Its PAW file is pslibrary's, regenerated with an added f projector that was set by agreement with VASP.", "The ground state's values with spin–orbit coupling are our DFT code's without it, plus the changes that VASP finds in r²SCAN, since our DFT code can't add it with our PAW files that hold 4f electrons in the core."], "caution": "Some of these results are doubtful; see the notes after them.", "values": {"resistivity_300K_microohm_cm": null}, "structure": {"cell": {"a": 7.632, "c": 4.693}, "sites": [["Sm", "3f", 0.4273, 0, 0], ["Mg", "3g", 0.7573, 0, 0.5], ["Tl", "1a", 0, 0, 0], ["Tl", "2d", "1/3", "2/3", 0.5]], "relaxed_in": "r²SCAN", "starting_structure": "a measured one from the Crystallography Open Database"}, "ground_state": {"method": "r²SCAN", "program": "our DFT code", "energy_above_hull_meV_per_atom": 0, "magnetic_order_without_4f_moments": "none"}, "notes_on_the_results": {"notes": ["No value is given. It is a semimetal or a poor metal, with a plasma energy of 1.3 eV in r²SCAN, whose few carriers depend too much on the functional and the mesh.", "The run's numbers follow all the same. They may be far off.", "By the Boltzmann equation, phonons give a perfect crystal 70.2 μΩ cm at 300 K, as the inverse of its mean conductivity. It is 121 in the plane of a and b, and 38.1 along c.", "Carriers, in r²SCAN: a plasma energy of 1.25 eV, 0.10 states per eV per atom at the Fermi level, and a root mean square speed of 0.41 × 10⁶ m/s. The plasma energy is a root mean square over directions. It is 0.928 in the plane of a and b, and 1.73 along c.", "Scattering: λ = 0.08, and λ_tr = 0.09 with each collision counted by how much it turns the current. Half of λ_tr comes from phonons under 11.8 meV. The lifetime, by Drude's formula, is 44.4 fs.", "In μΩ cm, the resistivity is 1207 λ_tr over the square of the plasma energy in eV, times 0.98 for how fully 300 K excites the phonons, and times 1.01 for the rest: the current favours the states that scatter least, and the bands change within kT of the Fermi level. With only the temperature and the phonons' excitation changed, as in Ziman's formula, it rises by 0.346% per K at 300 K, and falls to 14.3 μΩ cm at 77 K, where that formula errs high. Half of the resistivity at 77 K comes from phonons under 11.6 meV.", "The mean free path, weighted by the current, is 23.4 nm. A square wire 8 nm wide along c, the best of three directions at right angles, would have 82.3 μΩ cm, if its walls scatter every electron diffusely. Wires in other directions may differ: in our two tests on cubic metals, they gave up to 7% more in NiAl, and about twice as much in ReO₃.", "By Drude's formula, the resistivity is scaled from the plasma energy on the Fermi surface's mesh to the converged one. The mean free path isn't scaled, and its change with the mesh isn't given. With an eighth of the points on the mesh for the Fermi surface, the resistivity comes out 10% lower, and changes by up to 13% along single directions, and the wire's differs by 8%. That is usually mostly the coarser mesh's own error, and no error bar. The full mesh's density of states is within 3% of the converged one. The phonons' own mesh wasn't refined. At q = (0, 0, 0.5) and q = (0.5, 0, 0.5) in the reciprocal axes of the cell that is given, where a distortion would double the primitive cell, the phonons are merely interpolated, so an instability there could be missed.", "The remaining notes are on the crystal's structure and ground state.", "Learned potentials relaxed some other structures of this formula and put them higher, and DFT didn't calculate them, so one may still be lower."], "on_the_method": {"known_error": "In our tests it gave 0.35 to 1.6 times the measured resistivities of 37 compounds, and typically 0.85 times, but no crystal in those tests has 4f moments. Those runs had passed the checks that this one failed."}}, "run_times": {"this_property": ["Our DFT code, r²SCAN single point, 2 runs (9 atoms): 10 s (45 k-points) and 29 s (539 k-points) on 4 vCPUs (Intel Xeon).", "Our DFT code, r²SCAN relaxation (9 atoms, 200 k-points, 2 steps): 21 s on 4 vCPUs (Intel Xeon).", "Our DFT code, r²SCAN DFPT electron–phonon coupling with its ground state, Boltzmann resistivity and Eliashberg equations (9 atoms, 96 k-points, 12-point q-mesh, 2,592-point fine k- and q-mesh): 26 min on 60 vCPUs (Intel Xeon).", "Together these used 26 vCPU-hours."]}}